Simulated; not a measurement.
{"property": "XPS core-level shifts at a defect", "host": "Hf₀.₅Zr₀.₅O₂ in hafnia's polar orthorhombic form, with Hf and Zr in alternate (001) planes", "formula": "HfZrO4", "space_group": "Pc", "defect": "Si on a site of Hf next to an interstitial O", "symbol": "Si_Hf–O_i(0)", "charge": 0, "series": ["Core-level shifts of Si in Hf₀.₅Zr₀.₅O₂ in hafnia's polar orthorhombic form, with Hf and Zr in alternate (001) planes", "Core-level shifts of the host's atoms around a guest on a site of Hf next to an interstitial O in Hf₀.₅Zr₀.₅O₂ in hafnia's polar orthorhombic form, with Hf and Zr in alternate (001) planes"], "method": "Every value is calculated by DFT, and not measured, in the plane-wave PAW program VASP 6.6.1. The cell has 144 sites, on a lattice from r²SCAN in our DFT code, with one mean-value k-point, a cutoff of 410 eV and the PAW files Hf_sv_GW, O, Si_GW and Zr_sv. The start is the lowest state of this charge in an earlier search of many sites, shapes and spins, in r²SCAN and HSE06. Its relaxation is in the meta-GGA r²SCAN, as a closed shell. That state's bonds, charges and core levels are used to choose at most three atoms, within 5.5 Å of the defect. On that structure, r²SCAN, the screened hybrid HSE06 and the GGA PBEsol give each one's binding energy as the difference of two total energies (ΔSCF), without and with a whole core hole. Its electron leaves the cell, the valence electrons relax, and the atoms and the other core electrons are held. The hole has no spin, and there is no spin–orbit coupling. Such an energy holds a constant of the PAW file, so only its shift is given, from a reference in the same supercell. Our own code aligns each cell with the perfect one by its far atoms' core levels, and takes out the potential of a charged defect's images, as Kumagai and Oba's point charges (Phys. Rev. B 89, 195205) in the crystal's calculated static permittivity. Bader charges are from critic2, with the smooth valence density summed in the whole density's basins, so they can differ from all-electron ones. The warm-ups start from neutral atoms' density, which in a charged cell draws a harmless warning from VASP's mixer (BRMIX).", "definitions": "A positive shift is to a higher binding energy. It's that between two peaks of one sample, with one Fermi level, in the limit of few defects. A defect that moves the Fermi level also moves all the peaks together, which isn't counted. A charged defect's own potential is counted, with no screening by free carriers or by a nearby defect of the other sign. The initial-state part is from the Kohn–Sham core level in the ground state, and the screening part is the rest, which is negative where the electrons screen the hole better than at the reference. The final state is the one that an SCF with a closed shell reached, and there are no satellites, widths or intensities. Few atoms lie beside a dilute defect, so a shift doesn't show that its peak could be seen. A small v is a vacancy.", "lab_check": "This method missed its lab check, whose mark was a mean miss of 25%. On 36 shifts of a host's atom with one or two known bonds changed, r²SCAN's mean miss was 0.63 eV, or 56% of the measured shifts' mean size (59% in HSE06 and 52% in PBEsol). Of the 34 that were measured at 0.3 eV or more, it gave 33 the right sign and 1 almost no shift, but it gave the smaller shift of Si–H in silicon the wrong sign. All are lines of O, C, Si, Ge or As, so no metal's line was checked, and none was measured at a lone defect in a bulk crystal. They are of the same bond at a surface, at an interface or in a film, where its strain, screening and charge differ. Our shift was too large in 13 of the 14 where our defect was charged (mostly O–H), and too small in 15 of the 22 where it was neutral. On 6 shifts between two forms of a guest, mostly in heavily doped or implanted samples, r²SCAN's mean miss was 2.55 eV (89%), with every sign right. Most of that miss is from two shifts in SiO₂ between forms of opposite charge, which it made about 2.5 times too large.", "known_error": "In our tests in r²SCAN, a cell about twice as large moved 35 shifts at 16 charged defects by a mean 0.02 eV (1.5% of their mean size) and at most 0.08, and 12 shifts at 6 neutral ones by a mean 0.04 eV (6%) and at most 0.15, at a deep defect in silicon. A cutoff of 600 eV with harder PAW files for the light elements moved 20 shifts by a mean 0.01 eV (0.7%). Like atoms' core levels in the perfect cells differ by up to 0.04 eV, and mostly by under 0.01, so a shift of under 0.1 eV means little. Searching 61 defects again, with three times the random moves, found a lower state at 7 of their 183 stable charges (4%).", "notes": ["In our tests on a few gas molecules, the frozen core of this PAW file for Si made Si 2p shifts about 10% larger than all-electron ΔSCF's in PySCF with bonds to F or Cl, and about 20% with bonds to O."], "lines": [{"line": "Si 2p", "atom": "Si2", "which": "the defect's own Si", "neighbours_in_r²SCAN": "6 O at 1.74 to 1.89 Å", "Bader_charge_in_r²SCAN_e": 3.2, "against": "the line of Si_Hf(0) in the same crystal", "shift_eV": {"r²SCAN": -0.15, "HSE06": -0.19, "PBEsol": -0.18}, "agreement_between_methods": "The three methods agree on the sign. They span 0.04 eV, or 23% of their mean size.", "parts_in_r²SCAN_eV": {"initial_state": 0.18, "screening": -0.33}, "alignment_and_images_included_in_r²SCAN_eV": 0.03, "reference_sites_in_r²SCAN": [{"neighbours": "4 O at 1.62 to 1.71 Å and 1 Zr at 2.93 Å", "Bader_charge_e": 3.17}]}, {"line": "O 1s", "atom": "O1", "which": "part of the defect itself, on no site of O's own or sharing one", "neighbours_in_r²SCAN": "1 O at 1.44 Å, 1 Si at 1.74 Å and 1 Zr at 2.80 Å", "Bader_charge_in_r²SCAN_e": -0.8, "against": "the mean line of O's sites in the perfect crystal", "shift_eV": {"r²SCAN": 1.84, "HSE06": 1.88, "PBEsol": 1.75}, "agreement_between_methods": "The three methods agree on the sign. They span 0.13 eV, or 7% of their mean size.", "parts_in_r²SCAN_eV": {"initial_state": 1.37, "screening": 0.47}, "alignment_and_images_included_in_r²SCAN_eV": -0.02, "reference_sites_in_r²SCAN": [{"share": 0.25, "neighbours": "2 Hf at 2.12 to 2.24 Å and 2 Zr at 2.15 to 2.26 Å", "Bader_charge_e": -1.34, "shift_from_the_mean_eV": 0.21}, {"share": 0.25, "neighbours": "2 Hf at 2.13 to 2.25 Å and 2 Zr at 2.13 to 2.26 Å", "Bader_charge_e": -1.34, "shift_from_the_mean_eV": 0.23}, {"share": 0.25, "neighbours": "2 Hf at 2.04 to 2.13 Å and 1 Zr at 2.17 Å", "Bader_charge_e": -1.32, "shift_from_the_mean_eV": -0.22}, {"share": 0.25, "neighbours": "2 Zr at 2.04 to 2.16 Å and 1 Hf at 2.13 Å", "Bader_charge_e": -1.32, "shift_from_the_mean_eV": -0.22}]}, {"line": "O 1s", "atom": "O3", "which": "of the O at and around the defect, the one with the largest initial-state shift, which is bonded to the defect's own O", "neighbours_in_r²SCAN": "1 O at 1.44 Å, 1 Hf at 2.15 Å and 1 Zr at 2.17 Å", "Bader_charge_in_r²SCAN_e": -0.72, "against": "the line of O on the same kind of site in the perfect crystal", "shift_eV": {"r²SCAN": 2.11, "HSE06": 2.18, "PBEsol": 2.07}, "shift_from_the_mean_line_of_all_its_sites_eV": {"r²SCAN": 1.89, "HSE06": 1.94, "PBEsol": 1.84}, "agreement_between_methods": "The three methods agree on the sign. They span 0.11 eV, or 5% of their mean size.", "parts_in_r²SCAN_eV": {"initial_state": 1.94, "screening": 0.17}, "alignment_and_images_included_in_r²SCAN_eV": -0.02, "reference_sites_in_r²SCAN": [{"share": 0.25, "neighbours": "2 Hf at 2.12 to 2.24 Å and 2 Zr at 2.15 to 2.26 Å", "Bader_charge_e": -1.34, "shift_from_the_mean_eV": 0.21}, {"share": 0.25, "neighbours": "2 Hf at 2.13 to 2.25 Å and 2 Zr at 2.13 to 2.26 Å", "Bader_charge_e": -1.34, "shift_from_the_mean_eV": 0.23}, {"is_this_atom's": true, "share": 0.25, "neighbours": "2 Hf at 2.04 to 2.13 Å and 1 Zr at 2.17 Å", "Bader_charge_e": -1.32, "shift_from_the_mean_eV": -0.22}, {"share": 0.25, "neighbours": "2 Zr at 2.04 to 2.16 Å and 1 Hf at 2.13 Å", "Bader_charge_e": -1.32, "shift_from_the_mean_eV": -0.22}]}], "structure_in_r²SCAN": {"shape": "One O lies between the sites, with 1 O at 1.44 Å, 1 Si at 1.74 Å and 1 Zr at 2.80 Å. One Si lies 0.48 Å from a 7-fold site of Hf, with 6 O at 1.74 to 1.89 Å. Those two atoms are 1.74 Å apart.", "largest_force_eV_per_Å": 0.03, "triplet_above_the_closed_shell_at_this_structure_and_k_point_eV": 4.19, "nearest_and_most_shifted_atoms": {"columns": "atom, x, y and z (Å from the defect's middle), Bader charge (e), and initial-state shift (eV; Hf 4f, O 1s, Si 2p and Zr 3d) from its own site in the perfect crystal, or for one of the defect's own atoms from its reference", "rows": ["O1 -0.605 -0.379 -0.499 -0.80 +1.37", "Si2 0.605 0.379 0.499 +3.20 +0.18", "O3 -0.542 -1.814 -0.402 -0.72 +1.94", "O4 0.725 -0.702 1.914 -1.45 +0.12", "O5 1.629 1.473 1.485 -1.44 +0.27", "O6 1.135 1.515 -0.852 -1.45 -0.02", "O7 -0.798 1.327 1.252 -1.42 -0.20", "O8 1.932 -0.693 -0.306 -1.41 +0.12", "O9 -1.660 1.620 -1.274 -1.24 -0.74", "O10 -3.272 -0.870 -0.506 -1.32 +0.03", "Zr11 -2.694 0.202 -2.266 +2.68 -0.14", "Zr12 -0.060 -2.546 -2.386 +2.65 -0.10", "Hf13 -2.449 -2.573 0.232 +2.65 -0.04", "O14 0.798 -0.842 -3.064 -1.31 -0.03", "O15 -1.878 -1.514 1.998 -1.30 +0.06", "O16 -1.828 -1.510 -3.024 -1.33 -0.02", "Hf17 -2.386 2.625 0.261 +2.65 -0.34", "Zr18 -0.083 -2.441 2.701 +2.68 +0.21", "O19 -0.672 3.708 -0.519 -1.31 -0.25", "O20 -4.103 1.515 -1.003 -1.32 -0.28"]}, "references": {"Si_Hf(0)": "One Si lies between the sites, with 4 O at 1.62 to 1.71 Å and 1 Zr at 2.93 Å. A 7-fold site of Hf is empty, 1.30 Å from the Si."}, "primitive_cell_Å": ["0.0000 5.0511 0.0000", "-0.0077 0.0000 5.0781", "5.2654 0.0000 -0.0080"], "supercell_matrix": [[-2, 1, -1], [1, -2, -1], [-1, -2, 1]], "nearest_image_Å": 12.5}, "run_times": ["r²SCAN relaxation in VASP, with core levels and a triplet's single point, 2 runs (144 to 145 atoms): 950 to 1,418 s each on 16 vCPUs (AMD EPYC, Intel Xeon).", "r²SCAN relaxation of the perfect cell in VASP, with core levels (144 atoms): 748 s on 16 vCPUs (AMD EPYC).", "r²SCAN single point in VASP, and its Bader charges in critic2, 3 runs (144 to 145 atoms): 155 to 358 s each on 16 vCPUs (AMD EPYC, Intel Xeon).", "r²SCAN single points without a core hole and with each, in VASP, from a semilocal warm-up, 3 runs (144 to 145 atoms): 381 to 1,071 s each on 16 vCPUs (AMD EPYC, Intel Xeon).", "HSE06 single point without a core hole, in VASP, from a semilocal warm-up, 3 runs (144 to 145 atoms): 1,209 to 1,794 s each on 16 vCPUs (AMD EPYC, Intel Xeon).", "HSE06 single point with a core hole, in VASP, from a semilocal warm-up, 8 runs (144 to 145 atoms): 953 to 1,946 s each on 16 vCPUs (AMD EPYC, Intel Xeon).", "PBEsol single points without a core hole and with each, in VASP, from a semilocal warm-up, 3 runs (144 to 145 atoms): 263 to 548 s each on 16 vCPUs (AMD EPYC).", "PBEsol single point without a core hole, in VASP, from a semilocal warm-up (144 atoms): 122 s on 16 vCPUs (AMD EPYC)."]}